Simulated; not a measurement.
{"material": "amorphous Al₅₇Hf₄₃ oxynitride with 5% N", "family": "amorphous high-κ oxides", "design": {"base": "Hf", "second": "Al", "second_percent": 57, "third": null, "third_percent": 0, "fourth": null, "fourth_percent": 0, "nitrogen": 5}, "nominal_atomic_percent": {"Al": 21.32, "Hf": 16.09, "N": 3.13, "O": 59.46}, "method": "One cell of this glass, which learned potentials quenched from the melt and DFT then relaxed. One cell's values scatter about the glass's. Springs kept the hot anions from pairing. So fast a quench leaves more disorder than a real glass has, and the composition may really crystallise or unmix. VASP then calculated the cells in r²SCAN+rVV10 at one k-point, without spin. A cell counts as relaxed if no force is over 0.15 eV/Å. A learned potential proposes how the ions follow a strain or a field, and directions in which it slides are pinned. That can leave one cell's modulus a fifth too high. The moduli are Voigt's averages, an upper bound. Neighbours are counted within 1.32 times the cation's usual distance to its three nearest anions, and their means are over the cations. The mean bond length averages each kind of bond's median. The formation energy is from the elements' crystals and molecules, whose runs had their own cutoff and k-meshes, with no correction. The electrons' responses are plain r²SCAN's. The spectrum is of independent electrons on a finer mesh, with the empty bands raised by HSE06's shift. Tauc's line is fitted where α is 30,000 to 200,000 per cm, and no gap is given where it ends well below the cells' lowest transitions. The index is at 633 nm, from ε∞ in a finite field, with that spectrum's dispersion.", "check_against_measurements": {"summary": "Against measurements on dense films and bulk glasses of oxides and oxynitrides, this method's mean error, and its root-mean-square error in a change, were: density 1% low and 5% (45 cases); Young's modulus 18% low and 21% (29 cases); index 1% high and 3% (34 cases); dielectric constant κ 3% low and 37% (76 cases); Tauc gap 13% low and 23% (31 cases, and 1 with no value). Over amorphous materials of all sorts, they were 1% high and 2% for 50 bond lengths, and 1% high and 13% for 53 coordination numbers. No formation energy or thermal conductivity was compared.", "properties": {"density": {"bar": "met", "least_change_taken_as_resolved": "12%"}, "Young's modulus": {"bar": "missed, with an error in a change of 21% (23% among films), against a bar of 11% and 64% for predicting no change", "least_change_taken_as_resolved": "26%"}, "refractive index": {"bar": "missed, with an error in a change of 4.1% among films, against a bar of 3.5% and 19% for predicting no change", "least_change_taken_as_resolved": "7%"}, "dielectric constant κ": {"bar": "missed, with an error in a change of 37% (45% among films), against a bar of 15% and 90% for predicting no change", "least_change_taken_as_resolved": "57%"}, "Tauc gap": {"bar": "missed, with an error in a change of 23%, against a bar of 9% and 39% for predicting no change", "least_change_taken_as_resolved": "26%"}, "mean bond length": {"bar": "missed, with an error in a change of 2.7% among films, against a bar of 2% and 22% for predicting no change", "least_change_taken_as_resolved": "4%"}, "mean coordination number": {"bar": "missed, with an error in a change of 13% (15% among films), against a bar of 10% and 69% for predicting no change", "least_change_taken_as_resolved": "17%"}}}, "atoms_in_the_cell": {"Al": 21, "Hf": 16, "N": 3, "O": 59}, "density_g_per_cm3": 6.543, "youngs_modulus_gpa": 160.218, "mean_coordination": 5.297, "mean_bond_length_angstrom": 1.964, "formation_energy_ev_per_atom": -3.363, "static_dielectric_constant": 14.352, "refractive_index": 1.93, "tauc_gap_ev": 5.155, "bulk_modulus_gpa": 134.468, "shear_modulus_gpa": 61.555, "electronic_dielectric_constant": 3.633, "hse06_gap_between_levels_at_gamma_ev": 4.664, "failures": [], "structure_from_the_learned_potential": {"cubic_cell_side_angstrom": 10.382, "positions_angstrom": {"Al": [[7.624, 5.159, 2.018], [9.572, 6.037, 4.555], [3.546, 4.86, 0.201], [4.356, 2.408, 9.969], [2.312, 7.288, 9.174], [10.311, 8.893, 8.03], [0.583, 4.807, 9.434], [7.774, 9.111, 6.836], [3.311, 9.024, 1.204], [1.293, 2.477, 1.054], [6.359, 7.133, 4.157], [7.279, 1.98, 1.294], [4.758, 6.456, 1.853], [0.475, 9.356, 0.657], [7.624, 2.665, 3.908], [0.154, 5.56, 1.732], [1.407, 0.318, 3.387], [9.444, 4.099, 7.126], [2.473, 10.198, 8.796], [7.823, 9.117, 1.16], [5.159, 7.261, 9.084]], "Hf": [[2.075, 7.789, 3.654], [4.728, 4.134, 5.665], [5.979, 10.186, 3.913], [3.175, 0.909, 5.605], [1.88, 5.988, 6.58], [8.409, 6.803, 9.563], [9.734, 1.216, 5.674], [5.797, 10.327, 9.75], [4.393, 8.464, 6.457], [8.986, 8.848, 3.834], [6.737, 4.031, 9.197], [7.273, 6.077, 6.715], [9.689, 1.542, 9.381], [4.262, 2.851, 2.713], [1.117, 3.357, 4.05], [6.242, 1.577, 6.942]], "N": [[9.968, 5.905, 0.067], [2.21, 8.847, 10.1], [1.322, 1.76, 5.39]], "O": [[9.117, 5.73, 2.835], [5.758, 5.874, 5.334], [6.37, 3.88, 7.07], [2.969, 3.037, 0.601], [9.497, 2.797, 4.274], [0.822, 5.195, 4.958], [0.686, 3.873, 2.043], [7.219, 1.161, 2.956], [8.629, 7.576, 7.617], [7.259, 5.335, 0.33], [8.03, 7.121, 4.791], [8.762, 4.965, 5.762], [0.538, 3.059, 9.825], [5.81, 3.331, 3.997], [9.676, 8.775, 9.705], [5.166, 8.379, 4.445], [4.995, 8.953, 8.623], [1.948, 1.835, 2.66], [3.657, 7.084, 7.964], [9.465, 2.364, 7.456], [0.745, 0.196, 8.485], [7.571, 0.343, 0.475], [9.467, 8.875, 1.811], [4.391, 6.63, 0.136], [3.199, 3.688, 4.249], [8.415, 4.938, 8.296], [10.116, 0.111, 3.918], [5.895, 1.96, 8.947], [4.858, 9.811, 1.07], [6.309, 6.224, 2.653], [2.418, 9.729, 4.473], [4.119, 4.833, 1.9], [4.375, 2.288, 6.492], [0.332, 0.872, 0.671], [2.959, 7.244, 5.386], [6.353, 7.976, 6.719], [8.107, 2.673, 10.105], [4.329, 1.063, 3.751], [0.108, 7.638, 4.471], [9.528, 9.742, 6.669], [7.746, 3.455, 2.284], [7.007, 8.164, 10.306], [3.706, 0.876, 9.445], [5.478, 2.247, 1.064], [0.561, 4.784, 7.666], [6.368, 6.137, 8.553], [7.203, 0.036, 7.942], [3.258, 4.727, 6.794], [2.994, 9.903, 7.103], [7.642, 9.749, 5.095], [7.614, 1.912, 5.559], [3.733, 7.757, 2.399], [1.108, 7.539, 7.842], [5.253, 0.014, 5.933], [2.172, 5.563, 9.721], [1.43, 6.496, 2.374], [7.131, 8.777, 2.781], [4.709, 4.1, 9.508], [1.71, 9.429, 2.13]]}}, "structure_relaxed_by_dft": {"cubic_cell_side_angstrom": 10.381, "positions_angstrom": {"Al": [[7.623, 5.162, 2.016], [9.58, 6.04, 4.552], [3.546, 4.855, 0.2], [4.361, 2.403, 9.973], [2.304, 7.28, 9.187], [10.299, 8.877, 8.025], [0.58, 4.796, 9.431], [7.776, 9.113, 6.836], [3.31, 9.018, 1.212], [1.282, 2.471, 1.049], [6.362, 7.155, 4.15], [7.277, 1.979, 1.291], [4.763, 6.455, 1.849], [0.472, 9.348, 0.66], [7.618, 2.668, 3.896], [0.159, 5.564, 1.73], [1.414, 0.316, 3.389], [9.442, 4.099, 7.131], [2.468, 10.2, 8.797], [7.816, 9.119, 1.178], [5.144, 7.244, 9.069]], "Hf": [[2.082, 7.798, 3.662], [4.734, 4.135, 5.649], [5.98, 10.203, 3.931], [3.168, 0.927, 5.608], [1.889, 5.986, 6.589], [8.414, 6.814, 9.563], [9.716, 1.213, 5.668], [5.8, 10.315, 9.748], [4.399, 8.47, 6.453], [8.989, 8.845, 3.84], [6.741, 4.036, 9.197], [7.274, 6.078, 6.705], [9.677, 1.526, 9.378], [4.233, 2.845, 2.7], [1.106, 3.366, 4.042], [6.24, 1.592, 6.947]], "N": [[9.972, 5.911, 0.062], [2.202, 8.849, 10.105], [1.309, 1.768, 5.387]], "O": [[9.12, 5.725, 2.835], [5.753, 5.888, 5.328], [6.384, 3.871, 7.066], [2.968, 3.029, 0.604], [9.492, 2.8, 4.271], [0.83, 5.201, 4.957], [0.686, 3.873, 2.036], [7.231, 1.154, 2.949], [8.637, 7.585, 7.613], [7.259, 5.343, 0.326], [8.035, 7.12, 4.79], [8.776, 4.972, 5.764], [0.526, 3.049, 9.823], [5.806, 3.331, 3.985], [9.674, 8.781, 9.703], [5.165, 8.396, 4.451], [5.007, 8.938, 8.618], [1.954, 1.832, 2.657], [3.644, 7.079, 7.963], [9.44, 2.362, 7.458], [0.738, 0.197, 8.485], [7.573, 0.343, 0.473], [9.461, 8.863, 1.814], [4.384, 6.627, 0.133], [3.193, 3.693, 4.247], [8.415, 4.95, 8.295], [10.126, 0.103, 3.924], [5.889, 1.952, 8.953], [4.856, 9.809, 1.076], [6.313, 6.224, 2.654], [2.434, 9.734, 4.477], [4.122, 4.831, 1.902], [4.383, 2.295, 6.489], [0.333, 0.869, 0.676], [2.963, 7.24, 5.388], [6.363, 7.979, 6.707], [8.102, 2.672, 10.1], [4.329, 1.07, 3.761], [0.116, 7.639, 4.477], [9.533, 9.741, 6.666], [7.743, 3.455, 2.27], [7.012, 8.166, 10.32], [3.709, 0.869, 9.446], [5.476, 2.243, 1.071], [0.566, 4.772, 7.666], [6.369, 6.14, 8.541], [7.215, 0.044, 7.94], [3.277, 4.73, 6.798], [2.997, 9.909, 7.107], [7.656, 9.748, 5.101], [7.593, 1.895, 5.535], [3.742, 7.754, 2.406], [1.104, 7.531, 7.848], [5.255, 0.019, 5.943], [2.169, 5.553, 9.724], [1.431, 6.503, 2.372], [7.123, 8.779, 2.798], [4.718, 4.098, 9.519], [1.704, 9.42, 2.138]]}}, "run_times": ["melt and quench on the learned potential PET-MAD-S 1.6 (with VASP's single points, to correct its pressure), 6 runs (99 to 101 atoms): 4,704 to 6,705 s each on 4 vCPUs (AMD EPYC).", "r²SCAN+rVV10 relaxation in VASP, 6 runs (99 to 101 atoms): 204 to 546 s each on 16 vCPUs (AMD EPYC, Intel Xeon).", "r²SCAN response to a field in VASP, 4 runs (99 atoms): 622 to 1,329 s each on 16 vCPUs (AMD EPYC, Intel Xeon).", "r²SCAN+rVV10 force constants in VASP, 4 runs (99 atoms): 482 to 1,234 s each on 16 vCPUs (AMD EPYC, Intel Xeon).", "r²SCAN+rVV10 elastic constants in VASP, 6 runs (99 to 101 atoms): 681 to 1,773 s each on 16 vCPUs (AMD EPYC, Intel Xeon).", "HSE06 levels in VASP, 4 runs (99 atoms): 146 to 215 s each on 16 vCPUs (AMD EPYC, Intel Xeon).", "r²SCAN optical spectrum in VASP, 4 runs (99 atoms): 379 to 750 s each on 16 vCPUs (AMD EPYC, Intel Xeon)."]}